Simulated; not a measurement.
{"formula": "InV2O6", "space_group": "C2", "property": "surface energy and band edges", "of": {"face": "(0 1 0)", "terminations": ["V, with 2 O at 0.09 Å beneath it as cut", "InO2, with V at 1.29 Å beneath it as cut"]}, "method": {"name": "r²SCAN+U (U = 1 eV on V) on a slab, with HSE06 for the band edges that are marked so", "program": "dft", "known_error": "Magnets with a gap are untested, and on ten faces of other crystals ionisation energies were on average 0.8 eV too low in r²SCAN and 0.4 eV off in HSE06, and up to 1.7 and 1.1 too low. No slab in those tests had a U."}, "notes": ["The slab was started in the crystal's magnetic order, and no other was tried at the face.", "The moments are sizes, for each element's outermost atoms, however deep those lie. Each is within a sphere whose radius is about 0.4 of its atom's shortest bond, so a change in that bond at the face changes the value by that alone.", "The cut breaks 8.9 In–O (2.16 Å) and 8.9 V–O (1.97 Å) bonds per nm², for the two new faces together.", "The slab's two sides differ, so its energy and stress are their means, and any pair of numbers is in the order of the terminations.", "The slab is bare and stoichiometric. A learned potential (PET-OMat) chose its cut and starting positions, from which r²SCAN+U relaxed it, with its middle held. A reconstruction may have been missed.", "The remaining notes are on the crystal's structure and ground state.", "r²SCAN+U can choose the wrong magnetic order, or give one to a crystal that really has none.", "A U can give moments to a compound with one d electron that really has none, as it does the metal SrVO₃, and VO₂, whose ions really pair.", "With a U, an order of the d orbitals can distort a crystal far more than it really does."], "caution": "Some of these results are doubtful; see the notes after them.", "values": {"mean_surface_energy_J_per_m2": 1.01, "ionisation_energy_eV": [7.68, 5.34], "electron_affinity_eV": [7.01, 4.67], "ionisation_energy_hse06_eV": [8.68, 6.39], "electron_affinity_hse06_eV": [6.71, 4.42], "mean_tensile_surface_stress_averaged_over_directions_N_per_m": -1.2, "outer_atoms_move_out_from_slab_middle_A": [{"V": -0.16}, {"O": 0.14, "In": -0.48}], "moment_within_spheres_of_topmost_atoms_μB": [{"V": 0.04}, {"V": 0.01}], "their_moment_within_spheres_in_the_crystal_μB": [{"V": 0.72}, {"V": 0.1}]}, "structure": {"cell": {"a": 4.894, "b": 8.614, "c": 4.609, "beta": 91.53}, "sites": [["In", "2a", 0, 0, 0], ["V", "2b", 0, 0.3445, 0.5], ["V", "2b", 0, 0.6643, 0.5], ["O", "4c", 0.1394, 0.4908, 0.2685], ["O", "4c", 0.1798, 0.1744, 0.2826], ["O", "4c", 0.1848, 0.8215, 0.2751]], "relaxed_in": "r²SCAN+U (U = 1 eV on V)", "starting_structure": "a calculated one from the Alexandria database", "slab": {"atoms": 45, "thickness_A": 21.5, "surface_cell": {"a": 4.61, "b": 4.89, "gamma": 91.5}}}, "ground_state": {"method": "r²SCAN+U", "program": "dft", "energy_above_hull_meV_per_atom": 57, "magnetic_order": "ferromagnetic"}, "notes_on_the_results": {"notes": ["Those differ slightly, which adds to the error of any difference between the runs, and can by itself fail a check.", "Relaxing moves O atoms by up to 1.4 Å, so the values are of a face that has rearranged, and may no longer end as it was cut.", "Shaken and relaxed in DFT, the crystal itself gains a little by distorting, which may have lowered this surface energy by up to 0.10 J/m².", "In HSE06 the crystal and the slab may have their open shells in different states, so its band edges are less sure.", "In the slab's middle, the orbitals that have a U started from the crystal's own filling. Near its faces they went on from a thinner slab's, which had started from that too. The free atoms were slightly shaken. Some or all of the outer V ions ended in another filling than the crystal's. The outer ions' other fillings weren't searched, and one may lie lower.", "The remaining notes are on the crystal's structure and ground state.", "The crystal's relaxation began in space group P-31m with 9 atoms in the primitive cell, and didn't keep that symmetry."]}, "run_times": {"this_property": ["The learned potential PET-OMat, first guess at the structure, which DFT may not use (9 atoms): 9 s on 4 vCPUs (AMD EPYC).", "The learned potential PET-OMat, screening and relaxations of candidate slabs, 4 runs (at most 96 atoms): from 1.8 min (1 face) to 14 min (14 faces) on 16 vCPUs (AMD EPYC), summing to 21 min.", "r²SCAN+U single point (54 atoms, 30 k-points, spin-polarised, cell with vacuum): 9.3 min on 16 vCPUs (AMD EPYC).", "r²SCAN+U single point, 2 runs (9 atoms, spin-polarised): 57 s (336 k-points) and 59 s (330 k-points) on 4 vCPUs (AMD EPYC).", "r²SCAN+U single point, 9 runs (spin-polarised): from 18 s (27 atoms, 16 k-points, cell with vacuum) to 14 min (54 atoms, 108 k-points, cell with vacuum) on 16 vCPUs (AMD EPYC), summing to 25 min.", "r²SCAN+U relaxation in a fixed cell, 7 runs (spin-polarised): from 52 s (9 atoms, 330 k-points, 10 steps) to 4.9 min (36 atoms, 48 k-points, cell with vacuum, 6 steps) on 16 vCPUs (AMD EPYC), summing to 16 min.", "r²SCAN+U relaxation in a fixed cell (54 atoms, 15 k-points, spin-polarised, cell with vacuum, 13 steps): 31 min on 16 vCPUs (AMD EPYC).", "r²SCAN+U single point with band energies (45 atoms, 42 k-points, bands at 38 k-points, spin-polarised, cell with vacuum): 2.9 min on 16 vCPUs (AMD EPYC).", "r²SCAN+U single point with band energies, 2 runs (9 atoms, bands at 1 k-point, spin-polarised): 13 s (80 k-points) and 26 s (216 k-points) on 4 vCPUs (AMD EPYC).", "HSE06 single point with band energies (9 atoms, 80 k-points, bands at 8 k-points, spin-polarised): 31 s on 16 vCPUs (AMD EPYC).", "HSE06 single point (27 atoms, 16 k-points, spin-polarised, cell with vacuum): 14 min on 16 vCPUs (AMD EPYC).", "Together these used 32 vCPU-hours.", "These runs were for 3 cuts of its faces together."]}}